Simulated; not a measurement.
{"formula": "RbFe2Br6", "space_group": "C2", "property": "magnetic ordering temperature, exchange couplings and magnons", "method": {"name": "r²SCAN+U+rVV10 (U = 2.5 eV on Fe) fit to collinear orders' energies, with a classical Monte Carlo", "program": "The DFT code and UppASD 6.0.2", "known_error": "On oxides and fluorides with a U it was mostly too low, and came within a quarter of the measured ordering temperature for 7 of 9 in our first test but only 1 of 11 in a second, where it gave 0.1 to 2 times the measured one, and it was far too high for a ferromagnetic iodide."}, "notes": ["The couplings are from the energies of collinear orders, with the relaxed crystal held. 20 runs were made, in cells of up to 72 atoms. The k-meshes have 4 to 8 points.", "The magnons are from linear spin-wave theory without anisotropy.", "The Curie–Weiss temperature is much rougher than an ordering temperature, and can have the wrong sign where couplings compete.", "A coupling's neighbours are the number of such pairs that an atom of its first site has, on average.", "With a U the couplings and magnons may still be too strong. Classical spins order too low, which can hide that in the temperature.", "An element's sites are numbered as they come in the structure.", "The remaining notes are on the crystal's structure and ground state.", "In our tests on five chlorides and bromides, the gap in r²SCAN with a U was up to 1.5 eV too narrow.", "r²SCAN+U+rVV10 can choose the wrong magnetic order, or give one to a crystal that really has none.", "With a U, an order of the d orbitals can distort a crystal far more than it really does."], "structure": {"cell": {"a": 13.535, "b": 15.071, "c": 6.418, "beta": 98.19}, "sites": [["Rb", "2a", 0, 0, 0], ["Rb", "2b", 0, 0.2463, 0.5], ["Fe", "4c", 0.1904, 0.6998, 0.9676], ["Fe", "4c", 0.1925, 0.541, 0.4522], ["Br", "4c", 0.1013, 0.4221, 0.2836], ["Br", "4c", 0.1196, 0.8243, 0.7955], ["Br", "4c", 0.1289, 0.0418, 0.4993], ["Br", "4c", 0.1298, 0.5644, 0.8061], ["Br", "4c", 0.1344, 0.2041, 0.0058], ["Br", "4c", 0.1399, 0.6953, 0.3088]], "relaxed_in": "r²SCAN+U+rVV10 (U = 2.5 eV on Fe)", "starting_structure": "a calculated one from the Alexandria database"}, "values": {"neel_temperature_K": 34, "mean_field_temperature_K": 87, "curie_weiss_temperature_K": -91, "model_keeps_the_order": true, "magnon_bandwidth_meV": 10, "fastest_magnon_speed_km_per_s": 4.5, "slowest_magnon_speed_km_per_s": 1.7, "mean_spins_with_what_they_induce_μB": {"Fe2": 4.0, "Fe1": 5.0}, "chief_couplings": [{"pair": "Fe2–Fe1", "distance_Å": 3.92, "neighbours": 1, "spins": "opposed", "J_meV": -6.2}, {"pair": "Fe2–Fe1", "distance_Å": 4.09, "neighbours": 1, "spins": "opposed", "J_meV": -12.8}, {"pair": "Fe2–Fe1", "distance_Å": 5.99, "neighbours": 1, "spins": "parallel", "J_meV": -0.6}, {"pair": "Fe2–Fe1", "distance_Å": 6.12, "neighbours": 1, "spins": "opposed", "J_meV": -1.4}, {"pair": "Fe1–Fe1", "distance_Å": 5.23, "neighbours": 1, "spins": "opposed", "J_meV": -4.4}, {"pair": "Fe2–Fe2", "distance_Å": 5.33, "neighbours": 1, "spins": "opposed", "J_meV": -0.8}]}, "ground_state": {"method": "r²SCAN+U+rVV10", "program": "dft", "energy_above_hull_meV_per_atom": 92, "magnetic_order": "antiferromagnetic"}, "notes_on_the_results": {"notes": ["They are fitted to E = −Σ J e·e over pairs of unit vectors, so a positive J favours parallel spins. There are 7 couplings, out to 6.4 Å, which take in those of longer bonds. Of the couplings, 1 is too small to tell from none, and taken as none. The fit has no separate term for 2 bonds within that reach, the shortest at 6.42 Å, so their couplings are either missing or taken in by others. The fit misses the energies by 0.11 meV per spin, where those energies span 23 meV per spin.", "All of one atom's couplings add up to: Fe2 +20.6, Fe1 +24.2 meV. In such a sum each counts as positive where it favours this order. In the model, parallel spins lie 23 meV per spin above this order, with the structure held.", "In the model this order is stable against every small turn, so no spiral, canting or other order lies lower.", "With the same couplings, quantum spins that all had one S would have mean-field and Curie–Weiss temperatures (S + 1)/S times as large as these classical ones. But the model's moments differ in size, and if the real spins do too, no such factor holds.", "The remaining notes are on the crystal's structure and ground state.", "The crystal's relaxation began in space group C2/c with 18 atoms in the primitive cell, and didn't keep that symmetry."]}, "run_times": {"this_property": ["r²SCAN+U+rVV10 single point, 20 runs (spin-polarised): from 27 s (36 atoms, 8 k-points) to 1.9 min (72 atoms, 4 k-points) on 16 vCPUs (Intel Xeon), summing to 21 min.", "UppASD, classical Heisenberg Monte Carlo temperature scan with the model's ground state and spin waves (8 spins and 20 couplings per cell, supercells of some thousands of spins): 21 s on 16 vCPUs (AMD EPYC).", "Together these used 5.7 vCPU-hours."]}}